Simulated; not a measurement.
{"reaction": "[Zr(C₆H₅O₇)(OH)(H₂O)₄] ⇌ [Zr(C₆H₅O₇)(OH)₂(H₂O)₂]⁻ + H₂O + H⁺", "what": "Loss of a proton from Zr(IV) with 1 × citrate, at a net charge of 0", "ligand": {"name": "citrate", "as_a_neutral_molecule": "C₆H₈O₇", "SMILES_without_its_movable_protons,_and_with_its_donors_numbered": "[O-:1]C(CC([O-:4])=[O:5])(CC([O-:6])=[O:7])C([O-:2])=[O:3]"}, "about": "An equilibrium in water at 25 °C and infinite dilution, of the sort that decides what wet etches, cleans and polishes dissolve and keep in solution. A complex here has one central atom, and is given in its lowest form found, with whatever number of bound waters that has. Ions and ligands are crossed to fill series, so many of these species would really precipitate, polymerise or react further, or form too slowly to be seen, and none of that is considered.", "series": ["Loss of a proton from M(IV) with 1 × citrate, at a net charge of 0", "Loss of a proton from Zr(IV) with 1 × L, at a net charge of 0", "Loss of a proton from Zr(IV) with n × citrate, at a net charge of 0", "Loss of a proton from Zr(IV) with 1 × citrate, at a net charge of q"], "method": {"solvent": "There are two models of the water, both inside a continuum. The fuller one gives each solute 12 explicit outer waters, beyond any that are bound to its centre. The other has no outer waters. The continuum has no hydrogen bonds, and hydrates small or highly charged ions too weakly, so without outer waters a reaction that neutralises charge is often too favourable by many powers of ten.", "structures": "The learned potential OrbMol-v2, with a cheap continuum and corrections from DFT, searched the number of bound waters, the donors, the protons' places, the shape and the conformation. The lowest forms were then relaxed in B3LYP-D4 by PySCF, in C-PCM water with SMD's radii, with def2-SVP on H to F, def2-TZVP on heavier atoms (less the main groups' f functions), and diffuse functions on N, chalcogens and halogens. They were ranked by their free energy in ωB97M-V, the main method, less 8 kJ/mol for each bound water, which is our estimate of its gain from outer waters. The lowest was given outer waters, as were any close second and any likely form with one or two more bound waters, which may last only among outer ones. The lowest of those was then taken, by that method and the potential's vibrations, or by DFT's own where those were in doubt. It's used in every method. The model with no outer waters uses the form from which that cluster was begun, which needn't be its own lowest. Except under its clusters, a species is described below as it is with no outer waters.", "outer_waters": "The learned potential searched about 250 arrangements of the outer waters on that form, and B3LYP-D4 relaxed the whole of the likeliest cluster in which the solute keeps its protons and ligands. Its vibrations are from one-sided differences of DFT's forces, less the potential's estimate of their anharmonic error. A solute X has the chemical potential of X(H₂O)₁₂, less that of (H₂O)₁₂ at a twelfth of the liquid's concentration. One minimum so stands for the liquid's many arrangements. Bound waters may come off as it relaxes, which leaves more than 12 outer ones, and those further ones are subtracted at water's own chemical potential. The solute's conformation isn't searched again among the waters, so it may keep an inner hydrogen bond that they would really open. A free ligand, or an ion with only water's ligands, usually has the mean of two or three independent searches. Any CCSD(T) value with outer waters is ωB97M-V's, plus what CCSD(T) changes in the reaction without them, in which each proton is for this counted as H₃O⁺ less H₂O. There is none if a species has another form among the waters.", "free_energies": "All methods share the terms for nuclear motion: a rigid rotor with B3LYP-D4's unscaled harmonic vibrations, from differences of its forces, with Grimme's free-rotor entropy for modes under about 100 cm⁻¹. Small imaginary wavenumbers, which waters' nearly free turns often give, count as real. The terms include the spin's multiplicity and the symmetry number, which for a complex and its clusters is that of its donors on the nearest ideal polyhedron, halved if it's chiral and its ligand isn't. A linear complex has the whole molecule's, if that is larger. Other forms, conformers and orbital degeneracy aren't counted. Solutes are at 1 mol/L, and water is the pure liquid.", "stand_ins": "So it searched again, with a closed-shell element standing in for the centre, for the outer waters of [Zr(C₆H₅O₇)(OH)(H₂O)₄], and for the forms and outer waters of [Zr(C₆H₅O₇)(OH)₂(H₂O)₂]⁻. DFT relaxed both results with the real element, and the second was taken if it was clearly lower or a new form.", "energies": "Final energies are single points by PySCF, in the def2-TZVPD basis with density fitting, in SMD's continuum of water at 25 °C, with SMD18's radii for Br and I and at least 2 Å for each metal. Elements past Kr have def2's scalar-relativistic core potentials, and there is no other relativity, no spin–orbit coupling and no counterpoise correction. The second continuum is C-PCM, with 1.2 times the van der Waals radii (1.32 Å for H, and at least 2.4 Å for metals) and no surface tensions. The values in a vacuum are on the same structures. There most ions with two or more negative charges don't bind their last electrons, which only the basis holds in. ", "water": "With outer waters, a water molecule's chemical potential is the step from (H₂O)₁₂ to (H₂O)₁₃, by the means of about 16 searches of each. Without them, it's that of one molecule in the continuum, at 55.34 mol/L.", "protons": "With outer waters, the proton's chemical potential is calculated, as the step from (H₂O)₁₂ to H⁺(H₂O)₁₂. Without them it isn't calculated: its hydration free energy is −1112.5 kJ/mol, which Tissandier and colleagues derived from measurements (as given by Kelly, Cramer and Truhlar, J. Phys. Chem. B 111, 408).", "properties": "Charges, spins and Wiberg's bond orders are of ωB97M-V's orbitals in SMD, in intrinsic atomic orbitals that are built on the free atoms' Hartree–Fock orbitals. The frontier levels are that calculation's too, where the lowest empty one is often a diffuse state, and the dipole is about the centre of mass.", "tests": "Of 464 species that were searched again with twice the starts, 13 came out over 14 kJ/mol lower with outer waters, which is 2.5 powers of ten in a constant, and 13 as much higher. The largest fall was 25 kJ/mol. Of 925 searches of outer waters on ions that had several, 1 ended over 25 kJ/mol above their middle one, or the lower of two. Such a stray is left out, but wouldn't be noticed in a complex with a ligand, which nearly always has only one. In 189 reactions with no outer waters, ωB97M-V/def2-QZVPPD was 2.9 kJ/mol from the main method on average (4.2% of their free energies' mean size). In 189 reactions with no outer waters, ωB97M-V by Psi4 was 0.9 kJ/mol from the main method on average (1.3% of their free energies' mean size).", "runs": "The runs below include those on rival forms, whose warnings needn't apply to the forms that are used."}, "results": [{"model": "with 12 outer waters", "equation": "[Zr(C₆H₅O₇)(OH)(H₂O)₄] ⇌ [Zr(C₆H₅O₇)(OH)₂(H₂O)₂]⁻ + H₂O + H⁺", "known_error": "Against 183 pKa values of complexes and oxoacids that were measured, or follow from measured constants, ωB97M-V's values with 12 outer waters were 1.6 powers of ten off on average (26% of their mean size), with a mean error of −0.3. The other methods' average misses were: PBE0-D3(BJ) 2.2, r²SCAN-D4 2.6, CCSD(T) 2.1 (on 81). Between like-charged cases that differ only in the ion or the ligand, the 1548 changes were off by 55% of their measured mean size, and 90% of the 1221 of a power of ten or more had the right sign. Within one oxidation state, the 563 changes were off by 80% of their measured mean size, and 85% of the 362 of a power of ten or more had the right sign. The check of ωB97M-V, whose marks were 2 powers of ten, 50% and 85%, was missed. For the 50 with this case's charges, the mean error was −1.0, with a standard deviation of 2.2. For the 2 with this ion, the mean error was −2.1. For the 13 with this ligand, the mean error was −0.9, with a standard deviation of 1.4.", "scatter": "Independent searches of one solute's outer waters scatter by about 6 kJ/mol, which here is a standard deviation of about 1.4 in the value.", "pKa": {"ωB97M-V": 4.1, "PBE0-D3(BJ)": -0.6, "r²SCAN-D4": 1.3}, "agreement": "The 3 methods differ in sign, and span 4.7, or 115% of ωB97M-V's value. They share the structures and the model of the water, whose errors aren't in that spread."}, {"model": "with no outer waters", "equation": "[Zr(C₆H₅O₇)(OH)(H₂O)₄] ⇌ [Zr(C₆H₅O₇)(OH)₂(H₂O)₂]⁻ + H₂O + H⁺", "known_error": "Against 184 pKa values of complexes and oxoacids that were measured, or follow from measured constants, ωB97M-V's values with no outer waters were 3.7 powers of ten off on average (61% of their mean size), with a mean error of −1.6. The other methods' average misses were: PBE0-D3(BJ) 3.7, r²SCAN-D4 3.6, LC-ωPBE-D3(BJ) 3.8, CCSD(T) 4.3 (on 98). Between like-charged cases that differ only in the ion or the ligand, the 1583 changes were off by 91% of their measured mean size, and 87% of the 1256 of a power of ten or more had the right sign. Within one oxidation state, the 564 changes were off by 118% of their measured mean size, and 85% of the 363 of a power of ten or more had the right sign. The check of ωB97M-V, whose marks were 2 powers of ten, 50% and 85%, was missed. For the 51 with this case's charges, the mean error was −1.4, with a standard deviation of 3.9. For the 2 with this ion, the mean error was −3.8. For the 13 with this ligand, the mean error was −1.4, with a standard deviation of 2.1.", "pKa": {"ωB97M-V": 1.3, "PBE0-D3(BJ)": 1.9, "r²SCAN-D4": 2.4, "LC-ωPBE-D3(BJ)": 2.3}, "agreement": "The 4 methods agree in sign, and span 1.1, or 85% of ωB97M-V's value. They share the structures and the model of the water, whose errors aren't in that spread.", "in_another_continuum": {"ωB97M-V in C-PCM": 0.9}}], "free_energy's_parts_kJ_per_mol": {"ωB97M-V energy in a vacuum": 1293.3, "ωB97M-V SMD solvation": -84.0, "the protons' cited hydration": -1112.5, "B3LYP-D4 nuclear motion, with spin and symmetry": -89.4, "total with no outer waters": 7.4, "ωB97M-V change to the model with outer waters": 15.7, "total with 12 outer waters": 23.1}, "species": [{"species": "[Zr(C₆H₅O₇)(OH)(H₂O)₄]", "spin": "singlet", "coordination_number": 8, "shape": "square antiprismatic", "bonds_to_the_centre": [{"donor": "alcohol O of C₆H₅O₇", "B3LYP-D4_lengths_Å": [2.053], "ωB97M-V_bond_orders": [0.69]}, {"donor": "carboxyl O (like atom 4) of C₆H₅O₇", "B3LYP-D4_lengths_Å": [2.202], "ωB97M-V_bond_orders": [0.45]}, {"donor": "carboxyl O (like atom 2) of C₆H₅O₇", "B3LYP-D4_lengths_Å": [2.219], "ωB97M-V_bond_orders": [0.44]}, {"donor": "OH", "B3LYP-D4_lengths_Å": [2.04], "ωB97M-V_bond_orders": [0.79]}, {"donor": "H₂O", "B3LYP-D4_lengths_Å": [2.31, 2.327, 2.371, 2.38], "ωB97M-V_bond_orders": [0.33, 0.31, 0.29, 0.28]}], "ωB97M-V_charges_e": {"Zr": 1.71, "C₆H₅O₇": -1.88, "H₂O, on average": 0.16, "OH": -0.49}, "the_ligands'_movable_protons_are_on": {"carboxyl O (like atom 4)": 1}, "most_positive_proton": {"on": "O", "ωB97M-V_charge_e": 0.437, "B3LYP-D4_bond_length_Å": 0.971}, "ωB97M-V_levels_eV": {"highest filled": -9.503, "lowest empty": 0.562}, "ωB97M-V_dipole_D": 24.6, "ωB97M-V_SMD_solvation_energy_kJ_per_mol": -307.7, "B3LYP-D4_zero_point_energy_kJ_per_mol": 605.5, "symmetry_number": 0.5, "searched": {"relaxations by the learned potential": 924, "constitutions ranked by DFT": 94, "forms that DFT began to relax": 19}, "other_forms": [{"form": "[Zr(C₆H₅O₇)(OH)(H₂O)₃]", "spin": "singlet", "shape": "capped octahedral", "donors": {"alcohol O of C₆H₅O₇": 1, "carboxyl O (like atom 4) of C₆H₅O₇": 1, "carboxyl O (like atom 2) of C₆H₅O₇": 1, "OH": 1, "H₂O": 3}, "the_ligands'_movable_protons_are_on": {"carboxyl O (like atom 4)": 1}, "free_energy_above_it_with_no_outer_waters_kJ_per_mol": {"ωB97M-V": -1.0, "PBE0-D3(BJ)": -13.9, "r²SCAN-D4": -3.9, "LC-ωPBE-D3(BJ)": -12.5}}, {"form": "[Zr(C₆H₆O₇)(OH)₂(H₂O)]", "spin": "singlet", "shape": "octahedral", "donors": {"alcohol OH of C₆H₆O₇": 1, "carboxyl O (like atom 4) of C₆H₆O₇": 1, "carboxyl O (like atom 2) of C₆H₆O₇": 1, "H₂O": 1, "OH": 2}, "the_ligands'_movable_protons_are_on": {"alcohol O, bound to the centre": 1, "carboxyl O (like atom 4)": 1}, "free_energy_above_it_with_no_outer_waters_kJ_per_mol": {"ωB97M-V": -1.8, "PBE0-D3(BJ)": -17.0, "r²SCAN-D4": -1.8, "LC-ωPBE-D3(BJ)": -15.7}}], "B3LYP-D4_harmonic_wavenumbers_cm⁻¹": "30 42 55 68 90 96 106 114 138 146 154 160 168 181 199 203 205 212 220 234 240 251 259 270 282 290 308 310 315 331 343 371 375 395 424 432 446 481 499 532 550 558 564 568 590 599 611 614 627 677 701 722 787 830 861 892 937 943 950 1082 1097 1169 1194 1204 1270 1288 1319 1365 1375 1396 1404 1408 1556 1558 1565 1611 1614 1656 1727 3052 3066 3115 3117 3488 3690 3730 3733 3749 3793 3812 3814 3827 3831", "B3LYP-D4_atoms_Å": "Zr 0.000 0.000 0.000; O 0.418 0.602 -1.918; C 1.266 1.696 -2.108; C 2.726 1.200 -2.081; C 3.113 0.364 -0.859; O 2.200 -0.056 -0.048; O 4.314 0.095 -0.692; C 0.946 2.379 -3.438; C -0.464 2.909 -3.521; O -0.734 3.434 -4.716; O -1.296 2.894 -2.626; C 1.078 2.684 -0.928; O 0.521 2.154 0.103; O 1.480 3.853 -0.987; H 2.888 0.559 -2.964; H 3.437 2.036 -2.160; H 1.087 1.664 -4.264; H 1.629 3.220 -3.634; O -1.916 1.215 -0.434; O 0.145 0.344 2.005; O -1.825 -1.114 1.026; O -1.138 -1.406 -1.546; O 0.748 -2.169 0.389; H 1.687 -2.176 0.639; H -2.173 -1.955 0.689; H 0.623 1.127 2.309; H -1.753 1.808 -1.203; H -0.803 -1.142 -2.421; H -1.687 -1.234 1.980; H 0.280 -2.712 1.044; H -2.714 0.702 -0.641; H -1.650 3.772 -4.730; H -0.985 -2.363 -1.478", "forms_compared_with_outer_waters": {"about": "Each is from its own search, and as DFT left it. Their free energies are by ωB97M-V and the learned potential's vibrations, and are unsure by about 10 kJ/mol. ", "forms": [{"form": "[Zr(C₆H₅O₇)(OH)(H₂O)₄]", "spin": "singlet", "shape": "dodecahedral", "donors": {"alcohol O of C₆H₅O₇": 1, "carboxyl O (like atom 4) of C₆H₅O₇": 1, "carboxyl O (like atom 2) of C₆H₅O₇": 1, "H₂O": 4, "OH": 1}, "the_ligands'_movable_protons_are_on": {"carboxyl O (like atom 4)": 1}, "free_energy_kJ_per_mol": 0}, {"form": "[Zr(C₆H₅O₇)(OH)(H₂O)₃]", "spin": "singlet", "shape": "capped trigonal prismatic", "donors": {"alcohol O of C₆H₅O₇": 1, "carboxyl O (like atom 4) of C₆H₅O₇": 1, "carboxyl O (like atom 2) of C₆H₅O₇": 1, "OH": 1, "H₂O": 3}, "the_ligands'_movable_protons_are_on": {"carboxyl O (like atom 4)": 1}, "free_energy_kJ_per_mol": 1}]}, "its_clusters_with_outer_waters": [{"hydrogen_bonds_given_to_the_outer_waters": 8, "hydrogen_bonds_taken_from_them": 7, "ωB97M-V_charge_on_them_e": 0.13, "B3LYP-D4_bonds_to_the_centre_Å": {"alcohol O of C₆H₅O₇": [2.092], "carboxyl O (like atom 4) of C₆H₅O₇": [2.192], "carboxyl O (like atom 2) of C₆H₅O₇": [2.256], "OH": [2.055], "H₂O": [2.289, 2.298, 2.343, 2.361]}, "ωB97M-V_chemical_potential_less_that_with_no_outer_waters_kJ_per_mol": -33.0}], "the_first_cluster's_B3LYP-D4_atoms_Å": "Zr 0.000 0.000 0.000; O 0.430 0.904 -1.837; C 1.234 2.056 -1.840; C 2.713 1.623 -1.875; C 3.072 0.596 -0.810; O 2.179 0.235 0.039; O 4.228 0.129 -0.779; C 0.908 2.941 -3.047; C -0.512 3.454 -3.069; O -0.804 4.116 -4.173; O -1.325 3.305 -2.160; C 0.974 2.848 -0.535; O 0.310 2.206 0.352; O 1.409 4.000 -0.376; H 2.929 1.175 -2.857; H 3.389 2.484 -1.761; H 1.090 2.385 -3.979; H 1.574 3.817 -3.077; O -1.983 1.131 -0.526; O -0.035 0.263 2.038; O -1.812 -1.270 0.619; O -0.584 -1.573 -1.661; O 0.982 -1.990 0.558; H 1.969 -2.050 0.627; H -1.862 -2.227 0.393; H 0.184 1.133 2.395; H -1.736 1.925 -1.055; H -0.037 -1.662 -2.490; H -2.345 -1.115 1.437; H 0.588 -2.645 1.185; H -2.540 0.577 -1.134; H -1.760 4.444 -4.165; H -0.730 -2.479 -1.316; O -0.939 0.501 -4.135; H -0.480 0.671 -3.270; H -1.825 0.199 -3.868; O -3.278 5.018 -4.301; H -3.635 5.258 -3.430; H -3.873 4.321 -4.623; O 0.688 -1.684 -4.024; H 0.415 -2.449 -4.554; H 0.098 -0.943 -4.308; O -1.455 -3.834 -0.194; H -1.058 -4.063 0.676; H -2.188 -4.451 -0.336; O -0.869 -1.589 3.783; H -1.828 -1.432 3.682; H -0.485 -0.891 3.180; O -3.375 -0.715 2.785; H -3.469 0.238 2.530; H -4.264 -1.096 2.719; O -3.053 -0.517 -2.381; H -2.284 -1.095 -2.175; H -3.843 -1.063 -2.247; O -3.302 1.834 1.814; H -4.139 2.281 1.615; H -2.906 1.614 0.937; O 3.374 5.350 -1.761; H 2.650 4.852 -1.312; H 3.106 6.279 -1.699; O -0.227 -3.720 2.271; H 0.352 -4.319 2.765; H -0.502 -3.002 2.909; O -1.100 3.582 2.335; H -1.919 3.049 2.275; H -0.527 3.180 1.647; O 3.717 -2.220 0.670; H 4.045 -2.968 0.147; H 4.001 -1.414 0.174"}, {"species": "[Zr(C₆H₅O₇)(OH)₂(H₂O)₂]⁻", "spin": "singlet", "coordination_number": 7, "shape": "capped octahedral", "opposite_each_other": ["OH and carboxyl O (like atom 2) of C₆H₅O₇"], "bonds_to_the_centre": [{"donor": "alcohol O of C₆H₅O₇", "B3LYP-D4_lengths_Å": [2.08], "ωB97M-V_bond_orders": [0.62]}, {"donor": "carboxyl O (like atom 4) of C₆H₅O₇", "B3LYP-D4_lengths_Å": [2.209], "ωB97M-V_bond_orders": [0.42]}, {"donor": "carboxyl O (like atom 2) of C₆H₅O₇", "B3LYP-D4_lengths_Å": [2.266], "ωB97M-V_bond_orders": [0.37]}, {"donor": "OH", "B3LYP-D4_lengths_Å": [2.033, 2.039], "ωB97M-V_bond_orders": [0.79, 0.77]}, {"donor": "H₂O", "B3LYP-D4_lengths_Å": [2.329, 2.36], "ωB97M-V_bond_orders": [0.31, 0.29]}], "ωB97M-V_charges_e": {"Zr": 1.72, "C₆H₅O₇": -2.06, "OH, on average": -0.5, "H₂O, on average": 0.17}, "the_ligands'_movable_protons_are_on": {"carboxyl O (like atom 4)": 1}, "most_positive_proton": {"on": "O", "ωB97M-V_charge_e": 0.437, "B3LYP-D4_bond_length_Å": 0.971}, "ωB97M-V_levels_eV": {"highest filled": -9.634, "lowest empty": 0.68}, "ωB97M-V_dipole_D": 16.01, "ωB97M-V_SMD_solvation_energy_kJ_per_mol": -360.9, "B3LYP-D4_zero_point_energy_kJ_per_mol": 503.3, "symmetry_number": 0.5, "searched": {"relaxations by the learned potential": 616, "constitutions ranked by DFT": 64, "forms that DFT began to relax": 18}, "other_forms": [{"form": "[Zr(C₆H₅O₇)(OH)₂(H₂O)]⁻", "spin": "singlet", "shape": "octahedral", "donors": {"alcohol O of C₆H₅O₇": 1, "carboxyl O (like atom 4) of C₆H₅O₇": 1, "carboxyl O (like atom 2) of C₆H₅O₇": 1, "H₂O": 1, "OH": 2}, "the_ligands'_movable_protons_are_on": {"carboxyl O (like atom 4)": 1}, "free_energy_above_it_with_no_outer_waters_kJ_per_mol": {"ωB97M-V": -5.6, "PBE0-D3(BJ)": -11.8, "r²SCAN-D4": -6.9, "LC-ωPBE-D3(BJ)": -11.2}}, {"form": "[Zr(C₆H₅O₇)(OH)₂(H₂O)]⁻", "spin": "singlet", "shape": "octahedral", "donors": {"alcohol OH of C₆H₅O₇": 1, "carboxyl O (like atom 4) of C₆H₅O₇": 1, "carboxyl O (like atom 2) of C₆H₅O₇": 1, "OH": 2, "H₂O": 1}, "the_ligands'_movable_protons_are_on": {"alcohol O, bound to the centre": 1}, "free_energy_above_it_with_no_outer_waters_kJ_per_mol": {"ωB97M-V": -2.4, "PBE0-D3(BJ)": -10.2, "r²SCAN-D4": -5.1, "LC-ωPBE-D3(BJ)": -9.1}}, {"form": "[Zr(C₆H₆O₇)(OH)₃]⁻", "spin": "singlet", "shape": "octahedral", "donors": {"alcohol OH of C₆H₆O₇": 1, "carboxyl O (like atom 4) of C₆H₆O₇": 1, "carboxyl O (like atom 2) of C₆H₆O₇": 1, "OH": 3}, "the_ligands'_movable_protons_are_on": {"alcohol O, bound to the centre": 1, "carboxyl O (like atom 4)": 1}, "free_energy_above_it_with_no_outer_waters_kJ_per_mol": {"ωB97M-V": 1.5, "PBE0-D3(BJ)": -6.6, "r²SCAN-D4": -0.9, "LC-ωPBE-D3(BJ)": -4.5}}], "B3LYP-D4_harmonic_wavenumbers_cm⁻¹": "35i 46 54 72 77 86 94 117 130 133 144 154 167 184 193 214 216 226 235 243 247 280 281 297 311 325 343 383 409 427 436 486 501 521 536 555 560 566 581 588 608 626 671 720 775 813 858 904 917 932 965 980 1066 1109 1135 1244 1251 1294 1322 1338 1374 1401 1406 1407 1506 1556 1575 1612 1645 1739 2813 3052 3054 3120 3155 3735 3744 3815 3816 3820 3822", "B3LYP-D4_atoms_Å": "Zr 0.000 0.000 0.000; O 1.959 0.406 -0.566; C 2.235 1.689 -1.098; C 1.850 1.739 -2.590; C 0.403 1.382 -2.925; O -0.324 0.809 -2.030; O -0.021 1.641 -4.063; C 3.734 2.002 -0.908; C 4.677 0.912 -1.386; O 4.261 -0.337 -1.237; O 5.787 1.149 -1.841; C 1.375 2.724 -0.325; O 0.380 2.213 0.305; O 1.644 3.933 -0.370; H 2.483 1.025 -3.143; H 2.062 2.735 -3.005; H 4.008 2.941 -1.401; H 3.937 2.120 0.171; O -0.492 0.000 1.973; O 1.337 -1.668 1.000; O -2.150 0.891 -0.087; O -0.781 -1.675 -0.861; H -0.759 -2.512 -0.374; H -1.104 0.650 2.347; H 2.289 -1.567 0.833; H -2.843 0.389 0.373; H -2.462 1.008 -1.000; H 1.237 -1.645 1.966; H 3.297 -0.302 -0.906", "forms_compared_with_outer_waters": {"about": "Each is from its own search, and as DFT left it. Their free energies are by ωB97M-V and the learned potential's vibrations, and are unsure by about 10 kJ/mol. ", "forms": [{"form": "[Zr(C₆H₅O₇)(OH)₂(H₂O)₂]⁻", "spin": "singlet", "shape": "capped trigonal prismatic", "donors": {"alcohol O of C₆H₅O₇": 1, "carboxyl O (like atom 4) of C₆H₅O₇": 1, "carboxyl O (like atom 2) of C₆H₅O₇": 1, "OH": 2, "H₂O": 2}, "the_ligands'_movable_protons_are_on": {"carboxyl O (like atom 4)": 1}, "free_energy_kJ_per_mol": 0}, {"form": "[Zr(C₆H₅O₇)(OH)₂(H₂O)₂]⁻", "spin": "singlet", "shape": "capped octahedral", "donors": {"alcohol O of C₆H₅O₇": 1, "carboxyl O (like atom 4) of C₆H₅O₇": 1, "carboxyl O (like atom 2) of C₆H₅O₇": 1, "OH": 2, "H₂O": 2}, "the_ligands'_movable_protons_are_on": {"carboxyl O (like atom 4)": 1}, "free_energy_kJ_per_mol": 9}, {"form": "[Zr(C₆H₅O₇)(OH)₂(H₂O)]⁻", "spin": "singlet", "shape": "octahedral", "donors": {"alcohol O of C₆H₅O₇": 1, "carboxyl O (like atom 4) of C₆H₅O₇": 1, "carboxyl O (like atom 2) of C₆H₅O₇": 1, "H₂O": 1, "OH": 2}, "the_ligands'_movable_protons_are_on": {"carboxyl O (like atom 4)": 1}, "free_energy_kJ_per_mol": 19}]}, "its_clusters_with_outer_waters": [{"hydrogen_bonds_given_to_the_outer_waters": 4, "hydrogen_bonds_taken_from_them": 9, "ωB97M-V_charge_on_them_e": -0.22, "B3LYP-D4_bonds_to_the_centre_Å": {"alcohol O of C₆H₅O₇": [2.092], "carboxyl O (like atom 4) of C₆H₅O₇": [2.208], "carboxyl O (like atom 2) of C₆H₅O₇": [2.254], "OH": [2.057, 2.085], "H₂O": [2.249, 2.303]}, "ωB97M-V_chemical_potential_less_that_with_no_outer_waters_kJ_per_mol": -33.4}], "the_first_cluster's_B3LYP-D4_atoms_Å": "Zr 0.000 0.000 0.000; O 1.825 0.556 -0.859; C 1.840 1.691 -1.700; C 1.354 1.319 -3.118; C -0.074 0.802 -3.154; O -0.517 0.166 -2.140; O -0.787 1.004 -4.163; C 3.264 2.283 -1.736; C 4.360 1.270 -2.018; O 4.177 0.055 -1.524; O 5.385 1.554 -2.622; C 0.853 2.722 -1.105; O 0.084 2.244 -0.198; O 0.790 3.890 -1.520; H 2.000 0.514 -3.506; H 1.448 2.176 -3.795; H 3.337 3.096 -2.468; H 3.497 2.704 -0.743; O -0.446 0.349 1.977; O 1.573 -1.143 1.131; O -2.201 0.672 -0.096; O -0.658 -1.932 -0.426; H -0.444 -2.596 0.247; H -1.217 0.894 2.186; H 2.278 -1.699 0.683; H -2.897 0.037 0.233; H -2.505 0.998 -0.988; H 1.251 -1.620 1.932; H 3.235 0.025 -1.124; O 3.498 -2.585 0.037; H 3.198 -3.157 -0.717; H 4.161 -1.990 -0.348; O 0.339 -2.941 -2.744; H -0.046 -2.560 -1.911; H -0.355 -3.514 -3.104; O 0.204 -1.826 3.408; H -0.464 -2.516 3.278; H -0.192 -1.004 3.010; O 2.654 -4.139 -2.020; H 2.463 -5.042 -1.727; H 1.779 -3.764 -2.303; O -2.913 3.228 1.022; H -2.706 2.315 0.731; H -2.122 3.487 1.543; O -4.109 -1.052 0.645; H -3.854 -1.738 -0.025; H -3.943 -1.464 1.507; O -0.264 3.150 -5.770; H -1.136 3.530 -5.957; H -0.449 2.353 -5.212; O -0.369 3.784 2.059; H -0.125 3.242 1.275; H -0.122 3.237 2.820; O -2.118 4.276 -1.480; H -1.140 4.244 -1.464; H -2.390 4.007 -0.572; O -3.036 1.819 -2.422; H -2.702 2.723 -2.201; H -2.439 1.501 -3.126; O -3.097 -2.621 -1.320; H -3.159 -3.585 -1.245; H -2.170 -2.394 -1.031; O 1.237 4.870 -4.126; H 1.142 4.492 -3.227; H 0.707 4.274 -4.700"}], "run_times": ["a search by a learned potential (OrbMol-v2, with a cheap continuum), with single points by B3LYP-D4 in C-PCM water in PySCF (39 atoms): 1,155 s on 16 vCPUs (AMD EPYC).", "relaxation of the likeliest forms by B3LYP-D4 in C-PCM water, in PySCF, 5 runs (29 to 33 atoms): 536 to 1,823 s each on 16 vCPUs (AMD EPYC, Intel Xeon).", "a search by a learned potential (OrbMol-v2, with a cheap continuum), with single points and forces by B3LYP-D4 in C-PCM water in PySCF, 3 runs (36 to 38 atoms): 930 to 1,652 s each on 16 vCPUs (AMD EPYC, Intel Xeon).", "a search by a learned potential (OrbMol-v2, with a cheap continuum), with single points by B3LYP-D4 in C-PCM water in PySCF (3 atoms): 18 s on 8 vCPUs (AMD EPYC).", "relaxation of the likeliest forms by B3LYP-D4 in C-PCM water, in PySCF (3 atoms): 17 s on 4 vCPUs (AMD EPYC).", "vibrations by B3LYP-D4 in C-PCM water, in PySCF (3 atoms): 5 s on 4 vCPUs (AMD EPYC).", "def2-TZVPD single points in PySCF, in four functionals in SMD water, and in ωB97M-V also in C-PCM and a vacuum (3 atoms): 11 s on 4 vCPUs (AMD EPYC).", "def2-TZVPD single points in PySCF, in four functionals in SMD water, and in ωB97M-V also in C-PCM and a vacuum, 13 runs (26 to 30 atoms): 1,075 to 1,976 s each on 8 vCPUs (AMD EPYC, Intel Xeon).", "def2-TZVPD single points in PySCF, in four functionals in SMD water, and in ωB97M-V also in C-PCM and a vacuum, 4 runs (33 atoms): 819 to 1,136 s each on 16 vCPUs (AMD EPYC, Intel Xeon).", "vibrations by B3LYP-D4 in C-PCM water, in PySCF, 3 runs (29 to 33 atoms): 782 to 1,726 s each on 32 vCPUs (AMD EPYC).", "vibrations by B3LYP-D4 in C-PCM water, in PySCF, 4 runs (26 to 27 atoms): 1,201 to 1,674 s each on 16 vCPUs (AMD EPYC, Intel Xeon).", "a search of outer waters by a learned potential (OrbMol-v2, with a cheap continuum), 5 runs (62 to 69 atoms): 922 to 2,131 s each on 32 vCPUs (AMD EPYC, Intel Xeon).", "relaxation with outer waters by B3LYP-D4 in C-PCM water, in PySCF, 10 runs (62 to 69 atoms): 919 to 2,276 s each on 32 vCPUs (AMD EPYC, Intel Xeon).", "a search of outer waters by a learned potential (OrbMol-v2, with a cheap continuum), with a closed-shell stand-in for the centre, 5 runs (62 to 69 atoms): 1,979 to 2,410 s each on 32 vCPUs (AMD EPYC, Intel Xeon).", "def2-TZVPD single points in PySCF, in three functionals in SMD water, 4 runs (65 to 69 atoms): 1,003 to 1,437 s each on 60 vCPUs (AMD EPYC, Intel Xeon).", "vibrations with outer waters by B3LYP-D4 in C-PCM water, in PySCF, 9 runs (65 to 69 atoms): 2,721 to 4,558 s each on 32 vCPUs (AMD EPYC, Intel Xeon).", "a search by a learned potential (OrbMol-v2, with a cheap continuum and a closed-shell stand-in for the centre), with single points and forces by B3LYP-D4 in C-PCM water in PySCF (38 atoms): 1,420 s on 16 vCPUs (AMD EPYC).", "a search for forms with more bound waters by a learned potential (OrbMol-v2, with a cheap continuum), with single points by B3LYP-D4 in C-PCM water in PySCF (32 atoms): 133 s on 8 vCPUs (AMD EPYC).", "def2-TZVPD single points in PySCF, in three functionals in SMD water (62 atoms): 1,143 s on 32 vCPUs (AMD EPYC)."]}